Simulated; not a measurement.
{"formula": "Ag2InGaO4", "space_group": "P-3m1", "property": "Seebeck coefficient against doping and temperature", "of": {"carriers": "holes"}, "method": {"name": "Boltzmann equation at a constant relaxation time, on r²SCAN's bands with spin–orbit coupling", "program": "The DFT code and BoltzTraP2 26.3.1", "known_error": "In our tests on 18 doped crystals with gaps under 1 eV in r²SCAN, it missed 76 measured coefficients by 24 μV/K in the median, and nine in ten by under 100. Our checks add no k-points between the lines that a note describes, so a value can occasionally be off by several times what they show, above all where many bands cross near an edge, as in a supercell."}, "notes": ["Each mass is that of one parabolic band with as many holes and the same conductivity or Seebeck coefficient. Those are of the holes alone, and count the undoped crystal's own among them.", "The values without an axis are for grains of all orientations side by side.", "While one sign of carrier conducts, the coefficient depends on how the relaxation time changes with energy, and not on its length. The second set of values has scattering in proportion to the density of states, which in doped crystals missed measurements by more, nearly always falling short, and sometimes had the wrong sign.", "Doping only moves the Fermi level in the static crystal's bands, which is crude at 10²¹ per cm³. Phonon drag and polarons are left out, and whether the crystal can be so doped or so heated isn't calculated.", "The remaining notes are on the crystal's structure and ground state.", "r²SCAN puts Cu's and Ag's filled d levels too high, so such a compound's gap is typically 0.8 to 1.5 eV too narrow, and can close."], "caution": "Some of these results are doubtful; see the notes after them.", "structure": {"cell": {"a": 3.129, "c": 12.581}, "sites": [["Ag", "2d", "1/3", "2/3", 0.2575], ["In", "1a", 0, 0, 0], ["Ga", "1b", 0, 0, 0.5], ["O", "2d", "1/3", "2/3", 0.0915], ["O", "2d", "1/3", "2/3", 0.4242]], "relaxed_in": "r²SCAN", "starting_structure": "a calculated one from the Open Quantum Materials Database"}, "values": {"net_doping_per_cm3": [1e+18, 1e+19, 1e+20, 1e+21], "seebeck_coefficient_microvolt_per_K": {"300 K": [768, 570, 372, 179], "600 K": [804, 627, 429, 230], "900 K": [-118, 563, 455, 256]}, "seebeck_coefficient_with_scattering_by_density_of_states_microvolt_per_K": {"300 K": [763, 565, 370, 194], "600 K": [-41, 630, 449, 252], "900 K": [-454, -364, 427, 279]}, "seebeck_coefficient_by_axis_microvolt_per_K": {"a": {"300 K": [769, 570, 373, 180], "600 K": [811, 629, 431, 232], "900 K": [-13, 590, 458, 258]}, "c": {"300 K": [null, null, null, null], "600 K": [775, 621, 423, 224], "900 K": [-296, 466, 443, 245]}}, "conductivity_over_relaxation_time_1e18_per_ohm_m_s": {"300 K": [0.015, 0.15, 1.5, 15], "600 K": [0.015, 0.15, 1.5, 15], "900 K": [0.09, 0.16, 1.5, 15]}, "conductivity_over_relaxation_time_by_axis_1e18_per_ohm_m_s": {"a": {"300 K": [0.018, 0.18, 1.8, 17], "600 K": [0.018, 0.17, 1.7, 17], "900 K": [0.085, 0.19, 1.8, 18]}, "c": {"300 K": [null, null, null, null], "600 K": [0.0098, 0.096, 0.96, 9.5], "900 K": [0.1, 0.11, 0.94, 9.3]}}, "undoped_seebeck_coefficient_microvolt_per_K": {"600 K": -427, "900 K": -268}, "undoped_seebeck_coefficient_with_scattering_by_density_of_states_microvolt_per_K": {"600 K": -650, "900 K": -425}, "undoped_seebeck_coefficient_by_axis_microvolt_per_K": {"a": {"600 K": -339, "900 K": -197}, "c": {"600 K": -557, "900 K": -374}}, "undoped_conductivity_over_relaxation_time_1e18_per_ohm_m_s": {"600 K": 0.0046, "900 K": 0.11}, "undoped_conductivity_over_relaxation_time_by_axis_1e18_per_ohm_m_s": {"a": {"600 K": 0.0041, "900 K": 0.1}, "c": {"600 K": 0.0056, "900 K": 0.13}}, "undoped_carriers_of_each_sign_per_cm3": {"600 K": 4.8e+16, "900 K": 1.2e+18}, "fermi_level_below_the_valence_band_top_eV": {"300 K": [-0.17, -0.11, -0.05, 0.02], "600 K": [-0.39, -0.27, -0.15, -0.02], "900 K": [-0.57, -0.43, -0.25, -0.06]}, "conductivity_mass_in_electron_masses": {"300 K": [1.9, 1.9, 1.9, 1.9], "600 K": [1.9, 1.9, 1.9, 1.9], "900 K": [1.9, 1.9, 1.9, 1.9]}, "seebeck_mass_in_electron_masses": {"300 K": [8.4, 8.4, 8.4, 8.0], "600 K": [6.6, 6.6, 6.5, 6.2], "900 K": [5.4, 5.4, 5.4, 5.1]}, "highest_power_factor_over_relaxation_time_1e10_W_per_m_K2_s": {"300 K": 47, "600 K": 78, "900 K": 99}, "doping_at_that_power_factor_per_cm3": {"300 K": 1e+21, "600 K": 1e+21, "900 K": 1e+21}, "seebeck_coefficient_at_that_power_factor_microvolt_per_K": {"300 K": 179, "600 K": 230, "900 K": 256}, "gap_of_these_bands_eV": 0.84}, "ground_state": {"method": "r²SCAN", "program": "dft", "energy_above_hull_meV_per_atom": 49, "magnetic_order": "none"}, "notes_on_the_results": {"notes": ["The undoped crystal's own electrons and holes change the coefficient by 10 μV/K or more up to 10¹⁸ per cm³ at 600 K and up to 10¹⁹ at 900 K, and the second set's often at heavier doping and lower temperature too. Those values, of which some even have their sign reversed, hang on the gap, and on giving electrons and holes the same relaxation time. r²SCAN usually makes a gap too narrow. HSE06 gives these bands a gap of 1.74 eV.", "The bands have a gap of 0.84 eV, against a gap of 0.85 eV without spin–orbit coupling.", "The sums count the calculated bands' states within 1.2 eV of the band edges, with BoltzTraP2's limit on the Fermi function's argument (fd._FD_XMAX) set to 60. For the second set, our script finds the mean squared velocity at each energy in bins of 0.005 meV, on up to eight randomly shifted k-meshes.", "BoltzTraP2 interpolated the bands from 504 k-points that symmetry leaves distinct, and misses further points near the edges by about 1 meV. The crystal's lattice planes lie up to 12.6 Å apart, so each k-point near a band edge was put on a line of 12 across the zone, at right angles to those planes. As a check, the sums were repeated with lines of half as many, and with a Fourier series that is smoother from one line to the next, each time with other random shifts. That changes the given tables of Seebeck coefficients and conductivities by 5% or less, with a coefficient's size taken as at least 86 μV/K and at most 500. Any that it changes by over 5%, or doesn't give, is null, as is an axis's coefficient wherever its conductivity is. So is any mass or power factor that rests on one, or itself changes by over 10%, or whose best doping isn't settled.", "The undoped values hang on the gap, and the coefficient above all on the assumption that electrons and holes have the same relaxation time. At 600 K they hold only for a perfect crystal, since a real one's defects can outnumber so few carriers. At 300 K so few carriers cross the gap that they aren't given.", "The highest power factor is sought among the dopings of 10¹⁷ to 10²¹ per cm³ that give the coefficient the carriers' own sign, and leave the Fermi level within 0.5 eV of the gap. At 300, 600 and 900 K it is still rising at one of those limits."]}, "run_times": {"this_property": ["r²SCAN+SOC single point with band energies, 2 runs (8 atoms, 225 k-points): 14 s (bands at 50 k-points) and 2.5 min (bands at 243 k-points) on 4 vCPUs.", "r²SCAN+SOC single point with band energies (8 atoms, 225 k-points, bands at 173 k-points): 3 s on one H100 GPU.", "r²SCAN+SOC single point with band energies (8 atoms, 225 k-points, bands at 84 k-points): 15 s on 16 vCPUs (Intel Xeon).", "BoltzTraP2, band interpolation and Boltzmann transport, 3 runs (8 atoms, 6 bands): from 28 s (345 irreducible k-points) to 32 s (504 irreducible k-points) on 4 vCPUs (AMD EPYC), summing to 88 s.", "Together these used 21 vCPU-minutes and 3 s of an H100."]}}